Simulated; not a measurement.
{"formula": "K2NaCrCl6", "space_group": "Fm-3m", "property": "magnetocrystalline anisotropy and orbital moments", "method": {"name": "r²SCAN with spin–orbit coupling, in the projected form, by second variation", "program": "dft", "known_error": "On insulators with first-row d³ or high-spin d⁵ ions in our tests, it missed the measured anisotropy by up to 0.35 meV per magnetic atom. On eight of those in the DFT code, second variation missed by up to 0.13 meV, which was half of that crystal's measured value, and gave the wrong sign for one with a tiny anisotropy. r²SCAN has no unique form for spins that can tilt. On 60 random magnets with small cells, in the DFT code but with older PAW data and coarser k-meshes, the spin–orbit part in its multicollinear form, which we trust less, differed from the projected form's by a median of 21%, and had the other sign for 6. In the projected form, second variation came within 10% of self-consistent runs for 56 of the 58 of those that had both."}, "notes": ["Spin–orbit coupling is added to the collinear state by second variation. In r²SCAN the spin moments within atomic spheres are Cr ±2.67 μB. This calculation leaves out the U, so its moments and gap differ from the ground state's. Without spin–orbit coupling, and on a rough k-mesh, the gap is about 2.6 eV.", "The anisotropy is for 0 K, and includes the dipolar energy. We haven't tested the orbital moments against measurements.", "The remaining notes are on the crystal's structure and ground state.", "In our tests on five chlorides and bromides, the gap in r²SCAN with a U was up to 1.5 eV too narrow.", "r²SCAN+U+rVV10 can choose the wrong magnetic order, or give one to a crystal that really has none."], "caution": "Some of these results are doubtful; see the notes after them.", "structure": {"cell": {"a": 9.971}, "sites": [["K", "8c", 0.25, 0.25, 0.25], ["Na", "4a", 0, 0, 0], ["Cr", "4b", 0.5, 0.5, 0.5], ["Cl", "24e", 0.265, 0, 0]], "relaxed_in": "r²SCAN+U+rVV10 (U = 1 eV on Cr)", "starting_structure": "a calculated one from the Materials Project"}, "values": {"anisotropy_constant_MJ_per_m3": -0.0042, "anisotropy_energy_meV_per_magnetic_atom": -0.0065, "easy_plane_at_right_angles_to": "c", "direction_is_clear_of_the_known_error": false, "orbital_moments_μB": {"spins along c": {"Cr": -0.017}, "spins along a": {"Cr": -0.017}}}, "ground_state": {"method": "r²SCAN+U+rVV10", "program": "dft", "energy_above_hull_meV_per_atom": 16, "magnetic_order": "antiferromagnetic"}, "notes_on_the_results": {"notes": ["In the calculated order, spins are opposed in 2/3 of the Cr–Cr pairs at 7.05 Å and in none at 9.97 Å. The real crystal's pattern can be another.", "The spins come out lying in the plane at right angles to c. Along c they cost 0.0065 meV per magnetic atom more, so K = −0.0042 MJ/m³. K is less than semilocal functionals usually miss by in an insulator, so which direction is easier isn't settled. The order has less symmetry than the crystal, and this is for the domain whose spins are reversed by the shortest step along [011] and kept by that along [110].", "In meV per magnetic atom, the energy along a less that along c is made of −0.0001 from spin–orbit coupling in second variation and −0.0064 from the dipolar fields between the atoms (without a sample's shape). Half the change in each element's spin–orbit energy is K +0.0000, Na +0.0000, Cr +0.0005, Cl −0.0007. That splits what two elements cause together equally between them, and would add up to the first part if second order were exact.", "Orbital moments are means over a site's atoms, projected on orthogonalised (Löwdin) atomic orbitals, in second variation, and positive where parallel to the atom's spin.", "The dipolar part is summed over the spin density of the run without spin–orbit coupling. It leaves out each atom's field on itself, taking an atom to be all the points that lie nearest to it.", "In its projected form, r²SCAN sees the spin density only along the direction that is being tested, so a tilt of the spins away from that direction has no exchange field.", "The finest k-mesh has 256 points, with a smearing of 0.05 eV. The directions are compared by their free energies at that smearing. The PAW data and the cutoff, of 528 eV, are the defaults of the DFT code.", "The remaining notes are on the crystal's structure and ground state.", "The spins lie 7.1 Å or more apart and hardly couple, so they would be paramagnetic at all but the lowest temperatures."]}, "run_times": {"this_property": ["r²SCAN single point (20 atoms, 32 k-points, spin-polarised): 60 s on 4 vCPUs (Intel Xeon).", "NumPy and SciPy, dipolar sum over the spin density: 59 s on 4 vCPUs (Intel Xeon).", "r²SCAN single point with force-theorem magnetic anisotropy, continued from the converged state, 2 runs (20 atoms, 32 k-points, spin-polarised): 3.3 min and 6.5 min (256-point k-mesh for the non-self-consistent bands) on 4 vCPUs (Intel Xeon).", "Together these used 47 vCPU-minutes."]}}